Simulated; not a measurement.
{"material": "amorphous Ge₄₄Nb₃₂Si₂₄ oxide", "nominal_atomic_percent": {"Ge": 13.92, "Nb": 10.13, "O": 68.35, "Si": 7.59}, "how_its_cells_were_made": "The learned potential PET-MAD-S 1.6 cooled 6 melts of about 99 atoms (starting temperature 3400 to 4200 K) at 75 to 93 K/ps, with its pressure corrected to DFT's, to 45% of their starting temperature, and then to 300 K in a few ps. VASP, in r²SCAN+rVV10 without spin, then relaxed each glass's atoms and volume at 0 K. Springs kept the hot anions from pairing. So fast a quench leaves more disorder than a real glass has, and the composition may really crystallise or unmix.", "cell": "Number 1 of 6. One cell's values scatter about the glass's.", "atoms_in_the_cell": {"Ge": 14, "Nb": 10, "O": 69, "Si": 8}, "structure": {"method": "A learned potential's quench, last relaxed in r²SCAN+rVV10 by our DFT code.", "cubic_cell_side_angstrom": 11.58, "positions_angstrom": {"Ge": [[1.28, 5.2, 0.01], [3.65, 8.67, 5.67], [0.82, 9.76, 6.7], [10.9, 7.72, 0.34], [6.71, 1.89, 9.5], [3.75, 8.2, 10.38], [7.63, 4.97, 9.66], [6.86, 2.31, 6.35], [7.68, 7.53, 0.13], [0.78, 8.2, 9.25], [7.19, 11.17, 4.71], [6.66, 9.04, 7.06], [3.3, 5.64, 8.9], [2.51, 0.47, 2.23]], "Nb": [[6.45, 10.08, 9.7], [3.45, 3.35, 6.53], [9.45, 11.31, 7.25], [9.97, 3.53, 11.23], [9.15, 0.73, 2.16], [7.52, 5.77, 6.24], [8.64, 3.68, 2.49], [5.19, 4.86, 3.53], [9.46, 0.06, 10.28], [1.41, 6.83, 6.16]], "O": [[7.03, 3.42, 10.28], [0.43, 8.32, 5.65], [8.8, 11.47, 0.53], [7.58, 7.6, 6.44], [2.91, 2.83, 8.39], [8.85, 4.59, 0.84], [9.04, 1.2, 6.03], [7.11, 5.23, 8.01], [5.28, 8.53, 6.12], [6.99, 4.43, 3.02], [2.88, 5.21, 7.22], [8.51, 11.23, 3.58], [10.52, 3.49, 5.8], [9.38, 5.84, 5.84], [2.39, 4.69, 1.21], [1.69, 11.22, 6.31], [9.35, 4.72, 9.82], [2.04, 8.55, 10.43], [7.09, 6.29, 10.63], [10.93, 7.82, 10.18], [3.96, 4.15, 4.82], [9.27, 7.4, 0.82], [6.07, 5.77, 5.04], [6.91, 8.48, 8.72], [4.02, 7.22, 8.93], [3.41, 2.89, 11.2], [9.9, 4.76, 3.53], [0.99, 6.93, 8.03], [5.17, 2.82, 6.82], [0.4, 9.65, 8.4], [10.96, 0.01, 2.05], [11.49, 9.12, 1.18], [6.59, 7.35, 1.48], [7.64, 3.71, 5.74], [3.49, 9.77, 4.34], [4.99, 1.76, 9.49], [2.48, 8.84, 6.96], [7.76, 10.29, 6.16], [6.04, 10.23, 3.83], [9.6, 2.18, 3.69], [4.15, 11.51, 2.44], [10.44, 0.58, 8.49], [4.53, 6.39, 2.69], [0.33, 6.4, 0.83], [11.49, 1.2, 5.26], [5.93, 10.54, 7.96], [9.41, 1.95, 10.32], [4.51, 4.49, 9.45], [0.37, 5.56, 5.23], [0.21, 3.89, 11.12], [1.76, 0.28, 3.76], [2.41, 2.15, 1.88], [2.0, 5.7, 10.08], [10.02, 2.46, 1.27], [4.57, 8.97, 2.08], [1.72, 11.07, 1.02], [2.36, 2.09, 5.69], [7.18, 0.37, 10.24], [11.11, 11.04, 11.01], [8.69, 10.48, 8.92], [4.71, 9.64, 10.38], [7.45, 1.71, 7.91], [7.71, 2.02, 2.09], [4.58, 3.66, 2.08], [4.19, 7.22, 0.18], [3.0, 7.08, 5.16], [6.41, 1.08, 5.17], [7.43, 9.14, 11.1], [10.67, 10.36, 6.34]], "Si": [[3.92, 2.96, 9.66], [4.58, 10.13, 3.18], [3.28, 3.32, 1.18], [10.44, 4.92, 5.05], [0.14, 10.71, 0.93], [10.15, 2.06, 5.19], [1.45, 0.81, 5.23], [4.98, 7.5, 1.58]]}}, "density": {"method": "The volume that VASP's r²SCAN+rVV10 gave after the learned potential's quench.", "known_error": "It was 4% from the measured density (root mean square) in 45 oxide glasses and dense films.", "g_per_cm3": 3.5}, "thermal_conductivity": {"method": "Calculated by the harmonic theory of Allen and Feldman, in r²SCAN+rVV10 without spin, by our plane-wave PAW DFT code. That relaxed the cell's atoms again at its volume, to 0.003 eV/Å, and found its force constants by perturbation theory, at 500 eV and Γ. They were interpolated to 4×4×4 wavevectors, with the long-ranged forces of the Born charges. A mode's diffusivity sums its couplings to the others by the heat flux, and we gave that sum's delta function a Gaussian's standard deviation of 1.2 meV, which is four spacings of the lower half of the modes. The modes have Bose–Einstein statistics, and the structure is frozen at every temperature. Anharmonicity, the long free paths of sound waves, any electrons' heat and a film's interfaces are left out.", "known_error": "It usually reads low, and it failed its check on films. For about 55 bulk oxide glasses at room temperature, it gave a median 0.8 of the measured value, and 0.65 to 1.1 for eight in ten. About a quarter of those were measured as diffusivities, which we multiplied by our own heat capacities. For 19 oxide and nitride films the median was 0.8 too, but that range was 0.5 to 1.6, and it predicted the changes between one laboratory's films no better than assuming none. In–Zn and In–Ga–Zn oxides read 0.45 to 0.75, and no oxide of Hf or Zr could be checked. Other temperatures are nearly unchecked, and the cold values can be much lower still, as Si₃N₄'s was at 100 K.", "at_300_k_w_per_m_k": 0.669, "along_x_y_and_z_at_300_k_w_per_m_k": [0.638, 0.694, 0.675], "by_temperature_w_per_m_k": {"100 K": 0.388, "150 K": 0.504, "200 K": 0.578, "250 K": 0.63, "300 K": 0.669, "400 K": 0.721, "500 K": 0.752, "600 K": 0.772}}, "dielectric_response": {"method": "Perturbation theory in r²SCAN+rVV10 by our DFT code, on a shifted 2×2×2 mesh, with the ions' part from the harmonic modes at Γ. One soft mode can dominate that part in a cell.", "known_error": "These weren't themselves checked against measurements. In 356 oxide cells both constants were a median 2% above those of a method in VASP, whose static constant erred by about 25% against measured oxides. That one was 1.6 to 1.8 times too high for five of nine films with much La or Zr, and only 0.4 to 0.6 of the four highest measured constants, those of Nb₂O₅, SrTa₂O₆, LaLuO₃ and a bismuth borate.", "electronic_dielectric_constant": 3.01, "static_dielectric_constant": 9.04, "mean_born_charges_e": {"Ge": 3.55, "Nb": 5.35, "O": -1.93, "Si": 3.73}}, "run_times": ["r²SCAN+rVV10 relaxation, perturbation theory with a field and Allen–Feldman sums in our DFT code (101 atoms): 618 s on 16 vCPUs (AMD EPYC)."]}